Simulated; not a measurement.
{"formula": "Rh5B4", "space_group": "P6_3/mmc", "property": "phonon-limited electrical resistivity", "method": {"name": "An attempt at harmonic phonons and their coupling to the electrons by linear response in r²SCAN, without spin–orbit coupling", "program": "dft", "known_error": "In our tests, several metals that have been made had an imaginary phonon in PBEsol, and of the 48 that didn't, three had one in r²SCAN."}, "values": {"resistivity_300K_microohm_cm": null}, "structure": {"cell": {"a": 3.318, "c": 20.298}, "sites": [["Rh", "2c", "1/3", "2/3", 0.25], ["Rh", "4e", 0, 0, 0.1476], ["Rh", "4f", "1/3", "2/3", 0.0474], ["B", "4f", "1/3", "2/3", 0.5859], ["B", "4f", "1/3", "2/3", 0.6963]], "relaxed_in": "r²SCAN", "starting_structure": "a measured one from the Crystallography Open Database"}, "ground_state": {"method": "r²SCAN", "program": "dft", "energy_above_hull_meV_per_atom": 0, "magnetic_order": "none"}, "notes_on_the_results": {"notes": ["No value is given. Its phonons are real at the calculated wavevectors but come out imaginary between them, as they do in a crystal that is nearly unstable, or on a mesh that is too coarse. One such is 2.8i meV, which may be a real instability or the interpolation's fault. There were 2 runs, in which the phonons' mesh, the k-points and the Fermi surface's mesh stood for supercells of the following widths. At 13, 40 and 80 Å, some phonons came out imaginary between the calculated wavevectors. At 17, 33 and 99 Å, the same happened. No larger mesh was tried, by our limits on a calculation's memory and time."]}, "run_times": {"this_property": ["r²SCAN single point (18 atoms, 98 k-points): 5 s on 4 vCPUs (AMD EPYC).", "r²SCAN single point (18 atoms, 675 k-points): 8 s on 16 vCPUs (AMD EPYC).", "r²SCAN relaxation (18 atoms, 242 k-points, 5 steps): 9 s on 16 vCPUs (AMD EPYC).", "r²SCAN DFPT electron–phonon coupling with its ground state, Boltzmann resistivity and Eliashberg equations, completed despite an imaginary phonon, 2 runs (18 atoms): 53 min (432 k-points, 16-point q-mesh, 3,456-point fine k- and q-mesh) and 56 min (200 k-points, 25-point q-mesh, 5,400-point fine k- and q-mesh) on 60 vCPUs (Intel Xeon).", "Together these used 109 vCPU-hours."]}}